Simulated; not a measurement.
{"formula": "Mn3Ni", "space_group": "P6_3/mmc", "property": "surface energy and work function", "of": {"face": "(0 0 0 1)", "termination": "Mn3Ni, with Mn3Ni at 2.15 Å beneath it as cut"}, "method": {"name": "r²SCAN on a slab", "program": "dft", "known_error": "In our r²SCAN tests on four faces of Fe and Ni, work functions were 0.25 to 1.0 eV too low, and Fe's mean surface energy matched measurement; other magnets' are untested."}, "notes": ["The slab was started in the crystal's magnetic order, and no other was tried at the face.", "The surface stress is rough: in our test on one face of a metal, it went from 0.8 to 1.9 N/m with the mesh and the thickness.", "The moments are sizes, for each element's outermost atoms, however deep those lie. Each is within a sphere whose radius is about 0.4 of its atom's shortest bond, so a change in that bond at the face changes the value by that alone.", "The cut breaks 24.9 Mn–Mn (2.62 to 2.74 Å) and 24.9 Mn–Ni (2.59 to 2.67 Å) bonds per nm², for the two new faces together.", "The slab is bare and stoichiometric. A learned potential (PET-OMat) chose its cut and starting positions, from which r²SCAN relaxed it. A reconstruction may have been missed, and no other thickness was tried.", "The remaining notes are on the crystal's structure and ground state.", "r²SCAN can give a metal moments that are too large, or that the real one lacks, and can choose the wrong order.", "r²SCAN's large moments on Mn made several metals' volumes over 5% too large in our tests."], "caution": "The crystal's structure or ground state is in some doubt; see the notes after the results.", "values": {"surface_energy_J_per_m2": 1.8, "work_function_eV": 4.59, "tensile_surface_stress_averaged_over_directions_N_per_m": 0.9, "outer_atoms_move_out_from_slab_middle_A": {"Mn": 0.03, "Ni": -0.12}, "moment_within_spheres_of_topmost_atoms_μB": {"Mn": 3.84, "Ni": 0.35}, "their_moment_within_spheres_in_the_crystal_μB": {"Mn": 3.57, "Ni": 0.32}}, "structure": {"cell": {"a": 5.273, "c": 4.309}, "sites": [["Mn", "6h", 0.8291, 0.6582, 0.25], ["Ni", "2c", "1/3", "2/3", 0.25]], "relaxed_in": "r²SCAN", "starting_structure": "a calculated one from the Open Quantum Materials Database", "slab": {"atoms": 24, "thickness_A": 12.9, "surface_cell": {"a": 5.25, "b": 5.25, "gamma": 60.7}}}, "ground_state": {"method": "r²SCAN", "program": "dft", "energy_above_hull_meV_per_atom": 22, "magnetic_order": "ferrimagnetic"}, "notes_on_the_results": {"notes": ["The remaining notes are on the crystal's structure and ground state.", "Another structure of this formula, one built by analogy with a form of Mn₃Fe, in space group P4/mmm, lies 15 meV per atom below the crystal.", "A non-collinear magnetic order, of which none was calculated, is likely to be lower.", "In its magnetic order, a distortion strains the crystal by up to 0.7% and shifts atoms by up to 0.07 Å, which is averaged out in the structure that is given."]}, "run_times": {"this_property": ["The learned potential PET-OMat, first guess at the structure, which DFT may not use (8 atoms): 14 s on 4 vCPUs (AMD EPYC).", "The learned potential PET-OMat, screening and relaxations of candidate slabs, 3 runs (at most 96 atoms): from 47 s (1 face) to 2.5 min (12 faces) on 16 vCPUs (AMD EPYC), summing to 4.2 min.", "r²SCAN relaxation in a fixed cell, 4 runs (spin-polarised, cell with vacuum): from 54 s (24 atoms, 63 k-points, 7 steps) to 3.1 min (32 atoms, 49 k-points, 6 steps) on 16 vCPUs (AMD EPYC), summing to 6.3 min.", "r²SCAN single point, 7 runs (spin-polarised): from 25 s (8 atoms, 1,936 k-points) to 2.3 min (32 atoms, 121 k-points, cell with vacuum) on 16 vCPUs (AMD EPYC), summing to 6.8 min.", "Together these used 4.6 vCPU-hours.", "These runs were for 4 cuts of its faces together."]}}